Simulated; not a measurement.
{"formula": "Bi2Se3", "space_group": "P2_1/m", "property": "electronic permittivity and Born charges", "method": {"name": "HSE06 perturbation theory, with the ions held, on the structure from r²SCAN+rVV10", "program": "dft", "known_error": "In our tests of HSE06 on 19 crystals without moments, the electronic permittivity was typically 2% from the measured one, and at worst 35% too low."}, "notes": ["The structure's stability wasn't tested in HSE06.", "The remaining notes are on the crystal's structure and ground state.", "The ground state's two gaps alone don't show whether spin–orbit coupling has inverted the bands.", "Without spin–orbit coupling, the gap in r²SCAN+rVV10 of a compound of Pb, Bi or Po can be far wider than the real one, as it is in PbTe and Bi₂Te₃.", "With spin–orbit coupling a gap in r²SCAN+rVV10 is usually too narrow, unless the bands are inverted, so it needn't be nearer the real one than the gap without."], "caution": "Some of these results are doubtful; see the notes after them.", "values": {"electronic_permittivity": null, "refractive_index": null, "principal_refractive_indices": null, "birefringence": null, "reflectance_below_the_gap": null, "electronic_polarisability_Å3_per_formula_unit": null, "electronic_permittivity_tensor": null, "born_charges_e": null}, "structure": {"cell": {"a": 7.186, "b": 4.129, "c": 10.518, "beta": 99.43}, "sites": [["Bi", "2e", 0.1417, 0.25, 0.1412], ["Bi", "2e", 0.2668, 0.25, 0.5168], ["Se", "2e", 0.5306, 0.25, 0.3313], ["Se", "2e", 0.7614, 0.25, 0.0248], ["Se", "2e", 0.9483, 0.25, 0.6626]], "relaxed_in": "r²SCAN+rVV10", "starting_structure": "a calculated one from the Open Quantum Materials Database"}, "ground_state": {"method": "r²SCAN+rVV10", "program": "dft", "energy_above_hull_meV_per_atom": 36, "magnetic_order": "none"}, "notes_on_the_results": {"notes": ["Those differ slightly, which adds to the error of any difference between the runs, and can by itself fail a check.", "The numbers that follow are only as calculated, and are too unsure to count as results. The response to a field didn't converge with the k-points of our usual mesh, and no finer one was run.", "Electronic permittivity ε∞, with the ions held: 13.25 along b, and from 9.59 to 12.12 in the plane of a and c, with a mean of 11.65. Well below the gap and above the vibrations, the mean gives a refractive index of 3.413, and the birefringence is 0.543.", "Born charges in e, as means over directions: Bi1 +5.13 (principal values +1.74, +6.21 and +7.43), Bi2 +5.28 (principal values +3.33, +6.17 and +6.34), Se1 −3.36 (principal values −4.43, −3.53 and −2.11), Se2 −2.73 (principal values −3.75, −3.50 and −0.93), Se3 −4.32 (principal values −5.26, −4.64 and −3.06).", "Where the gap without exact exchange is narrow or closed, as it is here, HSE06's electronic permittivity can be far off.", "Spin–orbit coupling more than halves the gap in r²SCAN+rVV10, so these values, which leave it out, may be far off.", "The remaining notes are on the crystal's structure and ground state.", "The crystal lies 36 meV per atom above another structure of this formula, a measured one (COD 9011965) in space group R-3m."]}, "run_times": {"this_property": ["HSE06 single point (10 atoms, 24 k-points): 18 s on 16 vCPUs (AMD EPYC).", "HSE06 DFPT permittivity and Born charges with their ground state (10 atoms, 24 k-points): 10 min on 32 vCPUs (AMD EPYC).", "r²SCAN DFPT permittivity and Born charges with their ground state (10 atoms, 24 k-points): 72 s on 16 vCPUs (AMD EPYC).", "r²SCAN DFPT permittivity and Born charges with their ground state (10 atoms, 80 k-points, further k-points of its own for the field's response): 1.7 min on 16 vCPUs (AMD EPYC).", "Together these used 6.2 vCPU-hours."]}}